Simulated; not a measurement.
{"formula": "YCuGa2", "space_group": "Cmmm", "property": "electric field gradients and quadrupole couplings", "method": {"name": "r²SCAN", "program": "dft", "known_error": "In our tests on 74 crystals, 83 quadrupole couplings of various elements lay typically 10% from the measured ones, and within 25% four times in five, though small ones can be far off."}, "notes": ["The gradients are for atoms at rest. Vzz is the tensor's principal value of largest size. A coupling is the size of eQVzz/h, for the isotope's tabulated quadrupole moment Q (Stone, IAEA, INDC(NDS)-0833, 2021). A site's number counts its element's sites in the structure's order."], "caution": "Some of these results are doubtful; see the notes after them.", "structure": {"cell": {"a": 4.098, "b": 17.627, "c": 4.051}, "sites": [["Y", "4i", 0, 0.3551, 0], ["Cu", "4j", 0, 0.0789, 0.5], ["Ga", "2a", 0, 0, 0], ["Ga", "2c", 0.5, 0, 0.5], ["Ga", "4j", 0, 0.2131, 0.5]], "relaxed_in": "r²SCAN", "starting_structure": "a calculated one from the Open Quantum Materials Database"}, "values": {"sites": {"Y": {"Vzz_1e21_V_per_m2": 1.82, "asymmetry": 0.27}, "Cu": {"Vzz_1e21_V_per_m2": -0.94, "asymmetry": 0.26, "Vzz_axis": "along b (towards a neighbouring Ga)", "isotope": "63Cu", "quadrupole_coupling_size_MHz": 5.02, "highest_NQR_line_MHz": 2.54}, "Ga1": {"Vzz_1e21_V_per_m2": 8.48, "asymmetry": 0.35, "isotope": "69Ga", "quadrupole_coupling_size_MHz": 35.1, "highest_NQR_line_MHz": 17.9}, "Ga2": {"Vzz_1e21_V_per_m2": 8.11, "asymmetry": 0.57, "isotope": "69Ga", "quadrupole_coupling_size_MHz": 33.5, "highest_NQR_line_MHz": 17.6}, "Ga3": {"Vzz_1e21_V_per_m2": 3.86, "asymmetry": 0.18, "isotope": "69Ga", "quadrupole_coupling_size_MHz": 16.0, "highest_NQR_line_MHz": 8.03}}}, "ground_state": {"method": "r²SCAN", "program": "dft", "energy_above_hull_meV_per_atom": 10, "magnetic_order": "none"}, "notes_on_the_results": {"notes": ["At Cu, a coarser mesh of k-points changes the gradient by 10%.", "By Löwdin's projections, Cu's d orbitals hold 9.68 electrons, and dxy + dx²−y² − (dxz + dyz)/2 − dz² is −0.01, with z along the axis of Vzz. These counts move charge from anions to cations, so they compare only between sites with like neighbours, and to about 0.03 electron. A positive imbalance makes Vzz more positive, but uneven p orbitals, which aren't counted, often outweigh it.", "At Y, Ga1, Ga2 and Ga3, a coarser mesh of k-points may change the gradient by up to a quarter, or by 0.04 × 10²¹ V/m² where it is small.", "The remaining notes are on the crystal's structure and ground state.", "The crystal lies 10 meV per atom above another structure of this formula, one built by analogy with a form of CeCuGa₂, in space group Cmcm."]}, "run_times": {"this_property": ["r²SCAN single point with electric field gradients, 2 runs (8 atoms): 17 s (1,404 k-points) and 26 s (2,720 k-points) on 16 vCPUs (AMD EPYC).", "r²SCAN single point (8 atoms, 576 k-points): 36 s on 4 vCPUs (AMD EPYC).", "Together these used 14 vCPU-minutes."]}}